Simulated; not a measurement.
{"formula": "SrGdCuSe3", "space_group": "Pnma", "property": "Mössbauer parameters", "of": {"nucleus": "155Gd"}, "method": {"name": "r²SCAN+rVV10", "program": "dft", "known_error": "In our tests its isomer shifts missed 17 measured ones by 0.02 mm/s on average, of a range of 0.7."}, "notes": ["The parameters are for atoms at rest. Velocities are for the γ ray of 86.5 keV. The coupling is eQVzz, for the ground level's tabulated quadrupole moment Q of +1270 mb (Stone, IAEA, INDC(NDS)-0833, 2021).", "The isomer shift is against a source in SmPd₃, from the density at the nucleus by a straight line that is fitted to the measured shifts of 17 sites. Thirteen of those sites are in closely related silicides, and none is in an oxide. In our tests on three metals, Vzz was 0.4 to 1.6 times the measured one.", "Spin–orbit coupling is left out, which can move the gradients at and beside Gd. In our tests it moved some heavy elements' by next to nothing, and Bi's in Bi₂Se₃ by over half.", "The gradients are those of the magnetic state, whose order, uneven filling of the orbitals or slight distortion can give a site a gradient or an asymmetry that the structure's symmetry forbids.", "The remaining notes are on the crystal's structure and ground state.", "The gap in r²SCAN+rVV10 is typically 20 to 30% too narrow, by our tests.", "r²SCAN+rVV10 can choose the wrong magnetic order, or give one to a crystal that really has none."], "caution": "The crystal's structure or ground state is in some doubt; see the notes after the results.", "values": {"sites": {"Gd": {"isomer_shift_mm_per_s": 0.55, "quadrupole_coupling_mm_per_s": -0.58, "Vzz_1e21_V_per_m2": -1.32, "asymmetry": 0.46, "Vzz_axis": "along b"}}}, "structure": {"cell": {"a": 10.679, "b": 4.086, "c": 13.452}, "sites": [["Sr", "4c", 0.2278, 0.25, 0.0001], ["Gd", "4c", 0.4848, 0.25, 0.2429], ["Cu", "4c", 0.2623, 0.25, 0.7217], ["Se", "4c", 0.0874, 0.25, 0.6054], ["Se", "4c", 0.2383, 0.25, 0.328], ["Se", "4c", 0.4474, 0.25, 0.6144]], "relaxed_in": "r²SCAN+rVV10", "starting_structure": "a calculated one from the Materials Project"}, "ground_state": {"method": "r²SCAN+rVV10", "program": "dft", "energy_above_hull_meV_per_atom": 0, "magnetic_order": "antiferromagnetic", "kind_of_order_is_decided_in_this_method": false}, "notes_on_the_results": {"notes": ["No hyperfine field is given, since in our tests at Eu and Gd its contact part was 3 to 8 times the whole measured field.", "The remaining notes are on the crystal's structure and ground state.", "The magnetic order is undecided, since the lowest states are too close to rank with confidence.", "The gap depends on the order: in r²SCAN+rVV10 and on the same k-points, another state, with a net moment of 3.5 μB per formula unit, has a gap that is 0.12 eV narrower."]}, "run_times": {"this_property": ["r²SCAN+rVV10 single point with electric field gradients (24 atoms, 72 k-points, spin-polarised): 2.1 min on 16 vCPUs (AMD EPYC)."]}}